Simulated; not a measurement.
{"formula": "BaLa2S4", "space_group": "I-42d", "property": "band gap under pressure", "method": {"name": "r²SCAN+rVV10, from cells of slightly less and more volume with the shape and atoms relaxed, at 0 K", "program": "dft", "known_error": "In our tests of r²SCAN on nine mostly stiff crystals without moments, the gap's dE/d ln V was on average 1.0 eV from the measured one and its dE/dP 7 meV per GPa, though a soft crystal's error per GPa can be many times that."}, "notes": ["The remaining notes are on the crystal's structure and ground state.", "The gap in r²SCAN+rVV10 is typically 20 to 30% too narrow, by our tests."], "caution": "Some of these results are doubtful; see the notes after them.", "structure": {"cell": {"a": 8.939, "c": 8.878}, "sites": [["Ba", "4a", 0, 0, 0], ["La", "8d", 0.3734, 0.25, 0.125], ["S", "16e", 0.0774, 0.1692, 0.3119]], "relaxed_in": "r²SCAN+rVV10", "starting_structure": "a calculated one from the Materials Project"}, "values": {"gap_slope_with_pressure_meV_per_GPa": -15.7, "gap_slope_with_log_volume_eV": 1.04, "least_direct_gap_slope_with_log_volume_eV": 0.71, "hydrostatic_bulk_modulus_GPa": 66.3}, "ground_state": {"method": "r²SCAN+rVV10", "program": "dft", "energy_above_hull_meV_per_atom": 0, "band_gap_eV": 2.44, "magnetic_order": "none"}, "notes_on_the_results": {"notes": ["With 2% less and more volume (steps of 0.02 in ln V), and the shape and atoms relaxed, the pressure changes by +1.40 and −1.25 GPa, which is a bulk modulus of 66.3 GPa. Each 1% of volume changes a by 0.33% and c by 0.33%.", "The r²SCAN+rVV10 gap changes by −21 meV when squeezed and by +20 meV when stretched, so dE/d ln V is 1.04 eV and dE/dP is −15.7 meV per GPa.", "The least direct gap changes by −15 meV when squeezed and by +13 meV when stretched, so its dE/d ln V is 0.71 eV and its dE/dP is −10.7 meV per GPa.", "A slope of under 1 eV in the volume is within the method's error, so even its sign is unsure."]}, "run_times": {"this_property": ["r²SCAN+rVV10 relaxation in a fixed cell, 5 runs (14 atoms, 5×5×5 k-mesh): from 8 s (1 step) to 18 s (4 steps) on 16 vCPUs (AMD EPYC), summing to 69 s.", "r²SCAN+rVV10 single point with band energies, 3 runs (14 atoms, 3×3×3 k-mesh, bands at 14 k-points): 15 to 16 s each on 4 vCPUs (AMD EPYC), summing to 46 s.", "Together these used 21 vCPU-minutes."]}}